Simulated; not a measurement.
{"material": "amorphous SiO₂/largely crystalline HfO₂ with an oxide layer of 50% Ce and 50% Cs, at 3.6×10¹⁴ cations/cm²", "family": "thinner and thicker dipole layers between amorphous silica and largely crystalline hafnia", "design": {"dopant": "Ce", "codopant": "Cs", "share": 50, "cations": 4}, "added_cations_1e14_per_cm2": {"Ce": 1.81, "Cs": 1.81}, "method": "Learned potentials made this structure. NEP89 quenched the two films, and PET-MAD relaxed them, and then, with every mass set to 25 u, melted the middle of the stack at 5000 K, held it at 3200 K for 4.5 ps, cooled it to 1400 K in 9 ps and then to 100 K, and relaxed it. r²SCAN at 500 eV (PAW, Γ point, dipole correction) then relaxed it for up to 12 steps, towards 0.12 eV/Å. Atoms tagged 0 stayed where the potentials put them, and those tagged 2 moved as one body. The undoped stacks' and crystalline oxides' values were calculated beforehand in the DFT code, with the same PAW files. A threshold shift is the vacuum step of a blank, which is the same stack with a layer of HfO₂, less this stack's. The blank's layer has as many cations as this one. What HSE06 adds to the blank is taken from a blank with eight. No cell was tested for whether bonds still join the silica to the hafnia.", "check_against_measurements": "At this dose the method failed its check. With La, Al and Y, mean shifts from the blank were 0.165 V off, where predicting no shift gives 0.166, though the three came out in the measured order. From the stack with no layer, which wasn't the check's zero, they were 0.05 V off. The measured values were interpolated or scaled from other doses, and the other elements and quantities are unchecked at this one. No measured shift was compared for Ce. No measured shift was compared for Cs.", "limits": "There is no silicon channel, gate metal or fixed charge, and the layer was put at the interface by hand. The potentials have no explicit long-range electrostatics. PET-MAD's energies favour large dipoles more than r²SCAN's do, so it probably exaggerates differences between layers. The slab's free faces can set its gap. The melt's height is fixed by an assumed volume for each oxide, which the added thickness mostly repeats.", "note": "This is one small glass. Its step scatters from glass to glass by 0.6 to 1.2 V, depending on the layer, so only the mean of many is a prediction. A state's shares are as the DFT code divides it among the atoms, and another division would give other shares.", "zero_of_the_shifts": "The blank only adds HfO₂ to HfO₂, which should shift nothing, yet its vacuum step lies 0.21 ± 0.05 V from that of the stack with no layer, for an unknown cause. So the zero of these shifts is unsure by about that much, and those from the blank were mostly more negative than the measured ones.", "threshold_shift_of_all_cells_V": {"mean": -0.886, "standard_error": 0.075, "cells": 119, "mean_from_the_stack_with_no_layer": -0.658}, "r2SCAN": {"vacuum_step_hafnia_less_silica_eV": -1.304, "slab_gap_eV": 0.981, "highest_filled_state_shares": {"Si": 0.01, "O": 0.73, "Hf": 0.01, "Cs": 0.0, "Ce": 0.26}, "lowest_empty_state_shares": {"Si": 0.0, "O": 0.04, "Hf": 0.0, "Cs": 0.0, "Ce": 0.96}, "threshold_shift_V": -0.503, "largest_force_left_eV_per_angstrom": 0.093, "dopants": {"Ce": {"effective_coordination_number": 3.38, "oxygen_bond_angstrom": 2.073, "share_of_its_oxygens_on_Si": 0.88, "share_of_its_oxygens_on_Hf": 0.0}, "Cs": {"effective_coordination_number": 6.54, "oxygen_bond_angstrom": 3.193, "share_of_its_oxygens_on_Si": 0.87, "share_of_its_oxygens_on_Hf": 0.47}}, "Si_O_Si_bridges": 40, "oxygens_on_one_Si": 16, "O_O_bonds": 0}, "structure_from_the_learned_potentials": {"cell_angstrom": [10.5, 10.5, 28.0], "elements": "Si O O Si O O Si O O O O O O O O O O O Si Si O Si O O O O Si Si O O Si O O Si Si O Si O Si Si O O O O Si Si O O O O O O O Si Si O O O Si Si Si O O Si O O O Si O O O Si O Hf Hf O Hf O O O Hf O O Hf O O O O O O Hf Hf Hf O O O O Hf O Hf Hf O O Hf Hf O O Hf O Hf Hf O Hf O Hf O Hf O O O O O Hf O O Hf O O O Hf O O O O O O O O O O O Hf O Hf Cs O O O Ce Ce O O Cs", "tags": "110110010111001001101111011001000100010100000111100100100011011010001010111222122112212221121211222211121221122221121111221122121121211221221112111111111", "positions_angstrom": [[5.111, 9.117, 10.913], [3.672, 6.749, 9.602], [6.627, 9.704, 5.334], [9.451, 0.422, 10.559], [5.772, 2.36, 16.82], [6.718, 4.893, 7.528], [4.509, 2.993, 8.241], [5.895, 2.895, 9.09], [7.6, 8.615, 7.626], [0.183, 9.863, 10.402], [7.869, 3.219, 12.005], [8.536, 5.668, 12.266], [5.556, 5.339, 5.19], [1.045, 4.351, 5.851], [4.183, 9.872, 9.81], [8.348, 3.036, 8.191], [1.243, 9.675, 5.465], [7.365, 4.844, 10.033], [2.089, 4.315, 12.231], [0.204, 8.68, 6.241], [3.926, 8.156, 11.599], [7.832, 7.268, 16.328], [5.511, 2.821, 13.826], [1.379, 7.695, 10.247], [4.457, 6.346, 7.31], [8.885, 0.493, 12.068], [2.828, 7.159, 10.888], [7.862, 9.688, 6.411], [9.864, 2.401, 6.154], [9.817, 4.342, 10.227], [4.021, 10.445, 8.35], [7.293, 3.114, 5.743], [2.915, 6.08, 5.217], [0.382, 3.196, 9.781], [3.371, 5.82, 8.373], [4.822, 3.277, 6.661], [7.117, 3.914, 8.771], [8.227, 10.35, 9.615], [1.555, 5.878, 6.107], [8.49, 4.517, 11.17], [3.652, 4.265, 8.79], [3.831, 10.454, 5.23], [1.917, 5.953, 7.688], [3.85, 1.557, 8.44], [6.113, 4.17, 6.189], [3.921, 2.747, 14.181], [6.42, 8.453, 10.108], [1.209, 4.668, 13.579], [6.342, 7.799, 16.859], [1.891, 1.73, 6.083], [5.171, 9.845, 7.369], [3.486, 1.27, 14.774], [8.015, 0.734, 6.899], [0.844, 2.901, 6.587], [7.225, 2.278, 15.957], [9.223, 9.119, 5.733], [2.683, 10.059, 7.515], [0.941, 3.118, 8.201], [0.186, 8.538, 9.462], [7.786, 8.798, 9.255], [2.395, 0.167, 6.028], [2.534, 5.836, 11.775], [8.915, 8.444, 16.666], [8.362, 2.306, 6.72], [1.543, 3.512, 10.901], [4.749, 7.971, 5.311], [0.517, 7.113, 5.849], [4.431, 6.442, 5.696], [9.153, 7.919, 9.645], [0.293, 8.938, 7.848], [10.135, 1.797, 10.074], [5.069, 9.499, 5.77], [8.185, 2.002, 17.275], [6.666, 1.993, 18.734], [1.983, 5.329, 15.365], [3.788, 9.13, 20.99], [4.905, 7.381, 21.279], [6.27, 0.378, 22.751], [7.855, 6.837, 14.802], [3.786, 5.635, 20.991], [4.903, 0.38, 21.276], [2.9, 5.414, 17.255], [7.668, 3.939, 18.777], [7.569, 9.124, 22.38], [3.788, 2.132, 20.989], [1.587, 9.824, 16.676], [9.038, 5.627, 20.991], [6.314, 2.124, 20.793], [8.713, 0.374, 22.802], [3.165, 3.222, 12.798], [8.977, 8.979, 18.561], [2.32, 9.128, 22.384], [1.322, 5.662, 18.628], [3.464, 3.882, 22.803], [2.926, 7.031, 15.363], [5.199, 3.636, 19.166], [8.713, 3.873, 22.8], [4.903, 3.883, 21.277], [8.718, 7.376, 22.808], [7.565, 2.124, 22.377], [3.232, 0.327, 16.609], [8.218, 5.923, 17.257], [2.489, 0.418, 18.858], [2.317, 2.131, 22.379], [4.108, 7.147, 17.028], [1.021, 3.881, 22.753], [9.04, 9.124, 20.99], [1.527, 9.242, 18.685], [5.366, 5.439, 17.161], [10.157, 7.376, 21.282], [10.153, 3.876, 21.277], [1.068, 9.119, 20.799], [7.568, 5.625, 22.38], [10.326, 10.492, 19.071], [5.939, 9.127, 18.639], [3.469, 7.383, 22.81], [1.399, 2.223, 18.652], [7.529, 10.389, 18.529], [5.691, 10.193, 11.967], [5.211, 0.498, 19.163], [6.316, 9.122, 20.795], [6.276, 7.376, 22.753], [4.088, 3.796, 17.535], [2.45, 3.912, 18.998], [6.271, 3.879, 22.751], [2.317, 5.631, 22.382], [2.945, 2.174, 17.253], [1.064, 2.124, 20.795], [0.431, 5.317, 16.744], [9.221, 3.926, 17.384], [6.316, 5.626, 20.795], [10.465, 7.55, 19.1], [1.066, 5.625, 20.797], [10.367, 4.093, 19.138], [7.899, 3.715, 15.542], [3.464, 0.382, 22.801], [9.037, 2.123, 20.987], [2.47, 7.477, 18.383], [1.026, 7.375, 22.758], [1.022, 0.38, 22.752], [4.355, 9.262, 17.217], [6.704, 5.801, 18.68], [5.035, 7.277, 19.121], [10.154, 0.375, 21.278], [0.18, 1.448, 14.413], [5.233, 5.816, 13.614], [3.476, 3.89, 15.31], [7.578, 7.677, 19.126], [6.889, 5.081, 13.786], [6.9, 1.332, 12.708], [7.386, 1.142, 14.827], [0.22, 2.562, 17.119], [10.072, 7.883, 13.234]]}, "structure_after_r2SCAN": {"cell_angstrom": [10.5, 10.5, 28.0], "elements": "Si O O Si O O Si O O O O O O O O O O O Si Si O Si O O O O Si Si O O Si O O Si Si O Si O Si Si O O O O Si Si O O O O O O O Si Si O O O Si Si Si O O Si O O O Si O O O Si O Hf Hf O Hf O O O Hf O O Hf O O O O O O Hf Hf Hf O O O O Hf O Hf Hf O O Hf Hf O O Hf O Hf Hf O Hf O Hf O Hf O O O O O Hf O O Hf O O O Hf O O O O O O O O O O O Hf O Hf Cs O O O Ce Ce O O Cs", "tags": "110110010111001001101111011001000100010100000111100100100011011010001010111222122112212221121211222211121221122221121111221122121121211221221112111111111", "positions_angstrom": [[5.137, 9.14, 10.914], [3.69, 6.781, 9.574], [6.627, 9.704, 5.334], [9.479, 0.437, 10.51], [6.028, 2.578, 16.562], [6.718, 4.893, 7.528], [4.509, 2.993, 8.241], [5.892, 2.904, 9.097], [7.6, 8.615, 7.626], [0.223, 9.907, 10.338], [8.08, 3.208, 11.864], [8.672, 5.726, 12.15], [5.556, 5.339, 5.19], [1.045, 4.351, 5.851], [4.208, 9.891, 9.809], [8.348, 3.036, 8.191], [1.243, 9.675, 5.465], [7.392, 4.86, 10.016], [2.167, 4.332, 12.13], [0.204, 8.68, 6.241], [3.936, 8.195, 11.585], [8.031, 7.505, 16.039], [5.719, 2.969, 13.616], [1.4, 7.729, 10.223], [4.457, 6.346, 7.31], [8.938, 0.464, 12.027], [2.854, 7.206, 10.855], [7.862, 9.688, 6.411], [9.864, 2.401, 6.154], [9.886, 4.427, 10.086], [4.021, 10.445, 8.35], [7.293, 3.114, 5.743], [2.915, 6.08, 5.217], [0.398, 3.213, 9.75], [3.371, 5.82, 8.373], [4.822, 3.277, 6.661], [7.117, 3.914, 8.771], [8.233, 10.372, 9.59], [1.555, 5.878, 6.107], [8.598, 4.564, 11.078], [3.652, 4.265, 8.79], [3.831, 10.454, 5.23], [1.917, 5.953, 7.688], [3.85, 1.557, 8.44], [6.113, 4.17, 6.189], [4.13, 2.912, 13.971], [6.438, 8.459, 10.108], [1.331, 4.622, 13.503], [6.553, 8.047, 16.577], [1.891, 1.73, 6.083], [5.171, 9.845, 7.369], [3.721, 1.436, 14.545], [8.015, 0.734, 6.899], [0.844, 2.901, 6.587], [7.483, 2.468, 15.722], [9.223, 9.119, 5.733], [2.683, 10.059, 7.515], [0.941, 3.118, 8.201], [0.199, 8.551, 9.448], [7.796, 8.809, 9.252], [2.395, 0.167, 6.028], [2.538, 5.872, 11.702], [9.138, 8.66, 16.37], [8.362, 2.306, 6.72], [1.559, 3.489, 10.867], [4.749, 7.971, 5.311], [0.517, 7.113, 5.849], [4.431, 6.442, 5.696], [9.166, 7.949, 9.661], [0.293, 8.938, 7.848], [10.111, 1.838, 10.055], [5.069, 9.499, 5.77], [8.451, 2.201, 17.028], [6.925, 2.2, 18.465], [2.204, 5.512, 15.14], [4.05, 9.346, 20.701], [5.167, 7.597, 20.99], [6.532, 0.594, 22.462], [7.954, 7.098, 14.512], [4.048, 5.851, 20.701], [5.165, 0.596, 20.987], [3.138, 5.622, 16.986], [7.933, 4.162, 18.491], [7.831, 9.34, 22.09], [4.05, 2.348, 20.699], [1.815, 10.015, 16.4], [9.3, 5.843, 20.702], [6.576, 2.34, 20.504], [8.975, 0.59, 22.512], [3.374, 3.334, 12.583], [9.216, 9.202, 18.269], [2.582, 9.344, 22.094], [1.573, 5.884, 18.362], [3.726, 4.098, 22.514], [3.139, 7.214, 15.087], [5.472, 3.88, 18.886], [8.975, 4.089, 22.511], [5.164, 4.099, 20.987], [8.98, 7.592, 22.518], [7.827, 2.339, 22.088], [3.456, 0.524, 16.382], [8.418, 6.139, 16.93], [2.735, 0.618, 18.563], [2.579, 2.346, 22.09], [4.335, 7.356, 16.735], [1.283, 4.097, 22.463], [9.301, 9.34, 20.701], [1.767, 9.444, 18.401], [5.603, 5.652, 16.862], [10.419, 7.592, 20.993], [10.415, 4.091, 20.988], [1.33, 9.335, 20.51], [7.83, 5.841, 22.09], [10.574, 10.717, 18.79], [6.172, 9.334, 18.349], [3.731, 7.599, 22.52], [1.623, 2.451, 18.358], [7.768, 10.595, 18.248], [5.742, 10.222, 11.94], [5.454, 0.724, 18.865], [6.578, 9.338, 20.506], [6.538, 7.592, 22.464], [4.322, 4.0, 17.275], [2.701, 4.124, 18.73], [6.533, 4.095, 22.462], [2.579, 5.847, 22.093], [3.175, 2.389, 16.99], [1.326, 2.34, 20.506], [0.651, 5.564, 16.502], [9.468, 4.162, 17.096], [6.577, 5.842, 20.505], [10.713, 7.769, 18.812], [1.328, 5.84, 20.508], [10.626, 4.283, 18.855], [8.142, 3.889, 15.274], [3.725, 0.598, 22.512], [9.299, 2.339, 20.698], [2.718, 7.68, 18.123], [1.288, 7.591, 22.469], [1.284, 0.596, 22.463], [4.567, 9.452, 16.958], [6.936, 5.999, 18.389], [5.289, 7.481, 18.835], [10.415, 0.591, 20.988], [0.352, 1.501, 14.207], [5.306, 5.984, 13.39], [3.724, 4.077, 15.071], [7.822, 7.891, 18.812], [6.968, 5.28, 13.629], [7.003, 1.405, 12.572], [7.602, 1.287, 14.639], [0.477, 2.809, 16.804], [10.185, 8.018, 13.069]]}, "run_times": ["melt and quench of 2 cells with the learned potential PET-MAD, 64 runs (153 atoms): 3,071 to 5,132 s each on 4 vCPUs (AMD EPYC, Intel Xeon).", "r²SCAN relaxation, 125 runs (153 atoms): 310 to 4,930 s each on 16 vCPUs (AMD EPYC, Intel Xeon).", "HSE06 single point, 4 runs (153 atoms): 398 to 984 s each on 16 vCPUs (AMD EPYC, Intel Xeon).", "r²SCAN relaxation, with no result as it passed its time limit: 21,604 s on 16 vCPUs (AMD EPYC)."]}